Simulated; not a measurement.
{"formula": "Li2DyTmSe4", "space_group": "P2/m", "property": "effective masses", "method": {"name": "r²SCAN without spin–orbit coupling or phonons, as the bare bands' conductivity masses, averaged over each edge's carriers at 300 K", "program": "Our DFT code and BoltzTraP2 26.3.1", "known_error": "We have no test with 4f electrons in the core, and in our tests against HSE06 with spin–orbit coupling, r²SCAN's mean masses were 8% off for the electrons of 12 semiconductors and 13% off for the holes of nine, which were mostly too light."}, "notes": ["A carrier's mass is the harmonic mean over directions.", "The distance to the next band is the least at one k-point, among the states within 0.1 eV of the edge.", "Real 4f levels, which are left out, can lie within the gap, and then take the place of a band edge.", "Coordinates of k are in the reciprocal axes of the conventional cell.", "The remaining notes are on the crystal's structure and ground state.", "Dy and Tm are calculated as trivalent, with their 4f electrons held in the core, so those moments and levels are left out. Their PAW files are pslibrary's, regenerated with an added f projector that was set by agreement with VASP.", "Tm's empty 4f level may really lie below the conduction band, and narrow the gap.", "The gap in r²SCAN is usually too narrow, unless a real 4f level lies inside it."], "values": {"electron_mass_mₑ": 0.47, "electron_masses_by_direction_mₑ": {"at 5° from the normal to the bc plane": 0.58, "across that direction": 0.43}, "electron_density_of_states_mass_mₑ": 0.93, "effective_density_of_conduction_states_at_300_K_per_cm3": 2.3e+19, "conduction_bottom_at": "zone-boundary point k = (0.5, 0.5, −0.5)", "distance_to_the_next_conduction_band_eV": 0.02, "hole_mass_mₑ": 0.77, "hole_masses_by_direction_mₑ": {"normal to the bc plane": 0.37, "along b": 1.8, "along c": 1.8}, "hole_density_of_states_mass_mₑ": 2.2, "effective_density_of_valence_states_at_300_K_per_cm3": 8.2e+19, "valence_top_at": "near k = (0, 0.05, 0)", "distance_to_the_next_valence_band_eV": 0.01}, "structure": {"cell": {"a": 6.882, "b": 4.028, "c": 6.977, "beta": 109.75}, "sites": [["Li", "1a", 0, 0, 0], ["Li", "1f", 0, 0.5, 0.5], ["Dy", "1e", 0.5, 0.5, 0], ["Tm", "1g", 0.5, 0, 0.5], ["Se", "2m", 0.2494, 0, 0.7469], ["Se", "2n", 0.2509, 0.5, 0.2533]], "relaxed_in": "r²SCAN", "starting_structure": "a calculated one from the Alexandria database"}, "ground_state": {"method": "r²SCAN", "program": "our DFT code", "energy_above_hull_meV_per_atom": 1, "magnetic_order_without_4f_moments": "none"}, "run_times": {"this_property": ["Our DFT code, r²SCAN single point with band energies, 2 runs (8 atoms, 54 k-points): 10 s (bands at 1 k-point) and 20 s (bands at 88 k-points) on 4 vCPUs (Intel Xeon).", "Our DFT code, r²SCAN single point with band energies, 4 runs (8 atoms, 54 k-points): from 5 s (bands at 279 k-points) to 13 s (bands at 320 k-points) on 16 vCPUs, summing to 28 s.", "BoltzTraP2, band interpolation and Boltzmann transport (8 atoms, 5 bands, 594 irreducible k-points): 5 s on 4 vCPUs (AMD EPYC).", "Together these used 9.8 vCPU-minutes."]}}